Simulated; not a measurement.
{"step": "Ru(acac)3* → Ru(CH3C(O)CHC(CH2)O)(acac)2* + H*", "abbreviations": {"acac": "acetylacetonate, C5H7O2"}, "face": "Ru(10-11)", "about": "Part of a network of reactions for the thermal atomic layer deposition of Ru on itself. The slab was cut from the crystal at rev-vdW-DF2's lattice (a = 2.711, c = 4.276 Å), and is 6.5 Å thick, with its lowest 50% of atoms held. In rev-vdW-DF2 its surface energy is 10% above that of the lowest face that was tried, (0001). In rev-vdW-DF2's tests of this slab with Cl, CO and an adatom, a finer k-mesh than the energies' moved an energy of adsorption by up to 0.02 eV (1.0%), a wider cell (where the site was the same) by 0.008 eV (0.4%), and more held layers by 0.09 eV (4.8%), where the percentages are of those energies' mean size.", "method": "Plane-wave PAW DFT in our DFT code. rev-vdW-DF2 made the structures and vibrations, from starts that learned potentials proposed, and r²SCAN+rVV10, optB88-vdW and RPBE are single points on those structures. optB88-vdW is close kin to rev-vdW-DF2, so their agreement shows little, and RPBE has no dispersion, so it binds large fragments too weakly. A star marks what is adsorbed. Each fragment is alone in its cell on a clean face, where a film that grows is crowded and rough. Energies are electronic, with no zero-point energy unless they say so. The slab is Ru96, with its lowest 48 atoms held, in a cell of 1.59 nm² by 27.5 Å, with a dipole correction. Its k-mesh is 2×2 shifted for structures and 2×2 shifted for energies, which are extrapolated from a Gaussian smearing of 0.2 eV. Each energy had a search for lower electronic states. rev-vdW-DF2's also tested for a magnet, and the other methods have spin only where it found one. Wavenumbers are with the slab held still, so by the reduced mass the stretch of a bond to one of its atoms is too low, by up to about half where that atom is much the lighter. Reactants and products are each at their lowest found, and apart, from runs that aren't among those timed here. For a metal complex that any cycle doses, a whole silane, H2, O2, O3 and N2O, that is only among the forms in which it lands from the gas. Free molecules and solids were relaxed in rev-vdW-DF2 too, in cells and meshes of their own, and each method has one cutoff for them and the slab. Atoms count as bonded within 1.22 times the sum of their covalent radii plus 0.1 Å, and hollows of different stacking aren't told apart.", "search": "The learned potential PET-MAD began 18 scans and 40 guesses with the bonds half made, and refined the lowest, which it also tried at 24 other places. Another learned potential climbed from 32 copies of the lowest tops. A second search began from a low pose of Ru(acac)3* that DFT had relaxed. DFT tried 3 of the lowest paths, and a lower one may exist. Moves between sites and conformers are taken to be faster than the step. One calculator jumped between all these structures, which is the likely cause of any warning on its trajectory's energy.", "known_errors": ["Against 15 barriers of small molecules on Ru, Rh, Ir and NiAl, derived from measurements (three are those of functionals that match molecular beams, one of them RPBE), the mean absolute error was 0.41 eV (46% of the mean size) in rev-vdW-DF2, 0.50 (55%) in r²SCAN+rVV10, 0.35 (39%) in optB88-vdW and 0.16 (18%) in RPBE. On average rev-vdW-DF2 put the 7 from the gas 0.56 eV (77%) too low, the 5 splittings on the surface 0.29 eV (31%) too low and the 3 recombinations 0.28 eV (22%) too high. In rev-vdW-DF2, 29 differences between them of over 0.2 eV (0.87 on average) were 58% off, and 86% had the right sign. So rev-vdW-DF2 missed our pass mark (0.2 eV and 25%, with differences under 50% off and 85% right in sign). RPBE met it. Trends between faces are barely tested. No measured case had a halogen, a precursor or a large ligand, or was on Mo or a silicide.", "In all 26 whole reactions that were checked against tabulated enthalpies (of metal halides, carbonyls and RuO₄), all four methods put the way from the gaseous precursor to the film too far uphill, by a mean 1.6 to 1.9 eV a molecule (47% to 57% of the mean size). Their spread doesn't show this error, and how it's shared among the steps is unknown.", "A random 162 steps were searched again on PET-MAD alone, about three times as hard and from another seed. In rev-vdW-DF2 its top was over 0.1 eV lower (about 14% of a typical barrier) in 24, and that much higher in 11. Only 10 of the lower ones were converged saddles that lead to the products, and those were at most 0.5 eV lower.", "As a test of the program alone, VASP made r²SCAN+rVV10 single points on the same structures for 1099 steps of smaller fragments without spin. Its barriers differed from our DFT code's by a mean 0.004 eV (0.6% of their mean size), and by at most 0.03."], "outcome": "The top is a saddle that was converged on DFT's forces, with a negative curvature along its mode. DFT relaxations from its two sides gave the structures before and after it. Those could stop at 0.05 eV/Å, so either may be a shelf and no true minimum.", "top_above_the_reactants_eV": {"rev-vdW-DF2": 0.08, "r²SCAN+rVV10": 0.09, "optB88-vdW": 0.11, "RPBE": 0.13, "range": "0.05 eV, 49% of their mean size (0.03 eV without RPBE)"}, "top_above_the_free_molecule_eV": {"rev-vdW-DF2": -5.47, "r²SCAN+rVV10": -6.36, "optB88-vdW": -5.21, "RPBE": -0.63, "range": "5.73 eV, 130% of their mean size (1.15 eV without RPBE)", "signs": "agree"}, "reaction_energy_eV": {"rev-vdW-DF2": -0.68, "r²SCAN+rVV10": -0.75, "optB88-vdW": -0.67, "RPBE": -0.65, "range": "0.10 eV, 15% of their mean size (0.08 eV without RPBE)", "signs": "agree"}, "rates": {"about": "By transition-state theory, at kT/h over the highest in free energy of the top and the two sides, with no tunnelling, diffusion or count of equivalent paths. Where two fragments meet, a constant is per site, and is to be multiplied by both coverages. The adsorbate's atoms vibrate harmonically on a rigid slab, with imaginary modes and those under 50 cm⁻¹ raised to that, which understates the entropy of what is loosely bound.", "°C": [200, 300, 400], "forward": {"rev-vdW-DF2_zero_point_change_to_the_top_eV": -0.08, "rev-vdW-DF2_prefactor_over_the_top_at_300_°C_per_s": "3.8e+12", "log10_rate_constant_per_s": {"rev-vdW-DF2": [12.5, 12.6, 12.6], "r²SCAN+rVV10": [12.4, 12.5, 12.5], "optB88-vdW": [12.2, 12.3, 12.4], "RPBE": [12.0, 12.1, 12.2], "range": [0.5, 0.5, 0.4], "range_without_RPBE": [0.3, 0.3, 0.2]}}, "backward": {"rev-vdW-DF2_zero_point_change_to_the_top_eV": 0.0, "rev-vdW-DF2_prefactor_over_the_top_at_300_°C_per_s": "1.0e+13", "log10_rate_constant_per_s": {"rev-vdW-DF2": [4.8, 6.3, 7.3], "r²SCAN+rVV10": [4.0, 5.6, 6.8], "optB88-vdW": [4.7, 6.2, 7.2], "RPBE": [4.7, 6.2, 7.2], "range": [0.8, 0.7, 0.5], "range_without_RPBE": [0.8, 0.7, 0.5]}}, "from_the_gas": {"about": "Of an ideal gas that is trapped at every collision, and then either leaves or takes this step, on 15 sites a nm².", "collisions_per_site_and_s_at_10_Pa": [4000.0, 3700.0, 3400.0], "log10_chance_per_collision": {"rev-vdW-DF2": [0.0, 0.0, 0.0], "r²SCAN+rVV10": [0.0, 0.0, 0.0], "optB88-vdW": [0.0, 0.0, 0.0], "RPBE": [-2.8, -4.4, -5.4], "range": [2.8, 4.4, 5.4], "range_without_RPBE": [0.0, 0.0, 0.0]}}}, "in_rev-vdW-DF2": {"apart": {"Ru(acac)3*": "Ru to 4 Ru; C to 1 Ru (×7); O to 1 Ru (×5); H to 1 Ru (×2)", "Ru(CH3C(O)CHC(CH2)O)(acac)2*": "Ru to 4 Ru; C to 1 Ru (×5); O to 1 Ru (×5); H to 1 Ru", "H*": "H to 3 Ru"}, "along_the_path": {"before": {"eV_against_the_top_on_the_structures_mesh": -0.08, "parting_C39–H42_Å": 1.18, "bonded": "Ru to 4 Ru; C to 1 Ru (×7); O to 1 Ru (×5); H to 1 Ru (×2)"}, "top": {"eV_against_the_top_on_the_structures_mesh": 0.0, "parting_C39–H42_Å": 1.44, "bonded": "Ru to 4 Ru; C to 1 Ru (×7); O to 1 Ru (×5); H to 1 Ru (×2)"}, "after": {"eV_against_the_top_on_the_structures_mesh": -0.62, "parting_C39–H42_Å": 2.67, "bonded": "Ru to 4 Ru; C to 1 Ru (×5); O to 1 Ru (×5); H to 1 Ru; H to 2 Ru"}}, "at_the_top": {"bonds_to_the_slab_Å": {"Ru1–Ru(s)": [2.62, 2.69, 2.91, 3.0], "C6–Ru(s)": [2.21], "O7–Ru(s)": [2.07], "C8–Ru(s)": [2.31], "C10–Ru(s)": [2.19], "O15–Ru(s)": [2.06], "O29–Ru(s)": [2.13], "H32–Ru(s)": [2.01], "C34–Ru(s)": [2.5], "O35–Ru(s)": [2.05], "C36–Ru(s)": [2.18], "C38–Ru(s)": [2.44], "C39–Ru(s)": [2.3], "H42–Ru(s)": [1.7], "O43–Ru(s)": [2.11]}, "own_bonds_Å": {"C2–C6": 1.51, "Ru1–O7": 2.06, "C6–O7": 1.4, "C6–C8": 1.44, "C8–C10": 1.46, "C10–C11": 1.52, "Ru1–O15": 2.05, "C10–O15": 1.41, "C16–C20": 1.51, "Ru1–O21": 2.06, "C20–O21": 1.28, "C20–C22": 1.41, "C22–C24": 1.4, "C24–C25": 1.49, "Ru1–O29": 2.04, "C24–O29": 1.3, "C30–H32": 1.14, "C30–C34": 1.51, "C34–O35": 1.32, "C34–C36": 1.44, "C36–C38": 1.46, "C38–C39": 1.46, "Ru1–O43": 2.08, "C38–O43": 1.36}, "bader_charge_e": -1.64, "bader_charges_e": {"Ru1": 1.12, "C2": 0.04, "C6": 0.4, "O7": -0.99, "C8": -0.13, "C10": 0.37, "C11": 0.02, "O15": -0.99, "C16": 0.02, "C20": 0.74, "O21": -1.08, "C22": -0.03, "C24": 0.68, "C25": 0.01, "O29": -1.09, "C30": -0.02, "C34": 0.62, "O35": -1.06, "C36": -0.12, "C38": 0.5, "C39": -0.1, "O43": -1.03}, "work_function_eV": {"clean": 5.2, "with_it": 3.58}, "d_band_centre_of_the_bonded_atoms_when_clean_eV": -1.38, "largest_move_of_a_slab_atom_Å": 0.14, "wavenumbers_cm-1": "780i 38 52 70 86 92 98 109 115 133 150 152 158 167 175 180 200 214 215 224 232 237 256 260 265 266 275 286 293 296 306 314 348 356 387 388 402 411 422 435 442 449 458 502 515 520 528 546 570 599 600 632 641 664 671 774 774 776 809 846 858 880 901 921 934 942 954 986 988 991 1004 1008 1010 1011 1013 1033 1073 1096 1118 1119 1188 1192 1219 1236 1257 1271 1277 1321 1326 1338 1340 1347 1357 1372 1390 1396 1399 1404 1409 1410 1414 1415 1421 1422 1425 1468 1482 1519 1764 2449 2831 2870 2897 2924 2942 2949 2953 2987 2995 2999 3006 3025 3039 3048 3049 3053 3062 3074 3110", "structure_Å": "Ru1 0.00 0.00 1.92; C2 -4.02 -0.96 3.06; H3 -3.64 -0.84 4.09; H4 -4.53 -0.04 2.76; H5 -4.74 -1.79 3.03; C6 -2.86 -1.22 2.12; O7 -2.05 -0.09 2.05; C8 -2.35 -2.56 2.00; H9 -2.99 -3.32 2.46; C10 -0.97 -3.01 1.85; C11 -0.52 -4.09 2.81; H12 -0.43 -3.68 3.83; H13 0.46 -4.51 2.52; H14 -1.25 -4.92 2.83; O15 0.05 -2.04 1.74; C16 0.49 0.06 6.22; H17 -0.47 -0.38 6.52; H18 0.76 0.85 6.93; H19 1.24 -0.75 6.28; C20 0.40 0.56 4.80; O21 0.18 -0.37 3.93; C22 0.55 1.93 4.54; H23 0.80 2.56 5.40; C24 0.41 2.61 3.33; C25 0.66 4.07 3.22; H26 1.55 4.23 2.58; H27 -0.18 4.57 2.72; H28 0.85 4.53 4.20; O29 0.04 2.02 2.22; C30 5.98 2.07 2.67; H31 6.63 1.27 3.05; H32 6.59 2.74 1.97; H33 5.74 2.78 3.47; C34 4.68 1.56 2.10; O35 3.78 2.49 1.82; C36 4.40 0.15 2.20; H37 5.17 -0.46 2.67; C38 3.10 -0.48 2.04; C39 2.90 -1.88 2.40; H40 1.96 -2.06 2.93; H41 3.77 -2.33 2.88; H42 2.63 -2.93 1.46; O43 2.05 0.36 1.87; Ru(s) 2.03 0.56 -0.23; Ru(s) 0.29 -1.57 -0.25; Ru(s) -1.79 0.17 0.01; Ru(s) 0.00 2.28 0.10; Ru(s) -3.48 -1.89 0.10; Ru(s) -1.42 -3.60 -0.21; Ru(s) 6.42 2.28 0.02; Ru(s) 4.73 0.14 0.04; Ru(s) 3.76 2.66 -0.22; Ru(s) 2.96 -1.96 0.10"}}, "notes": ["Whatever has over nine atoms other than H is in a wider cell than the rest. Each energy is taken against its own cell's clean slab."], "run_times": ["a search for a fragment's poses with the learned potential PET-MAD (139 atoms): 4,085 s on 16 vCPUs (Intel Xeon).", "a search for a step's saddles with the learned potential PET-MAD, 2 runs (139 atoms): 802 to 2,604 s each on 16 vCPUs (AMD EPYC, Intel Xeon).", "rev-vdW-DF2 search for a saddle and its ends in our DFT code, with the learned potential PET-MAD choosing the steps, 2 runs (139 atoms): 1,549 to 4,421 s each on 16 vCPUs (AMD EPYC, Intel Xeon).", "rev-vdW-DF2 relaxation of a slab in our DFT code (96 atoms): 107 s on 16 vCPUs (Intel Xeon).", "rev-vdW-DF2 single point on a slab in our DFT code, with a search for lower electronic states, 3 runs (96 to 139 atoms): 41 to 879 s each on 16 vCPUs (AMD EPYC, Intel Xeon).", "r²SCAN+rVV10 single point on a slab in our DFT code, with a search for lower electronic states, 2 runs (96 to 139 atoms): 284 to 519 s each on 16 vCPUs (AMD EPYC, Intel Xeon).", "optB88-vdW single point on a slab in our DFT code, with a search for lower electronic states, 2 runs (96 to 139 atoms): 58 to 255 s each on 16 vCPUs (AMD EPYC, Intel Xeon).", "RPBE single point on a slab in our DFT code, with a search for lower electronic states, 2 runs (96 to 139 atoms): 48 to 57 s each on 16 vCPUs (AMD EPYC).", "searches for saddles and their ends with a learned potential, and not DFT (139 atoms): 32 s on one shared H100.", "rev-vdW-DF2 force constants of an adsorbate by finite differences in our DFT code, 8 runs (139 atoms): 1,484 to 2,951 s each on 16 vCPUs (AMD EPYC, Intel Xeon)."]}